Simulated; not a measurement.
{"formula": "La3MoO7", "space_group": "Cmcm", "property": "magnetic ground state among collinear orders", "method": {"name": "r²SCAN+U (U = 2.7 eV on Mo)", "program": "dft", "known_error": "On oxides and halides with a U in our tests, it told rightly whether a magnet has a net moment or is an antiferromagnet in 158 of 184, missed measured ordered moments by 0.3 μB on average, and gave an order to 10 of 11 that really have none. Its competing phases and elements may have used one too. Put on one zero, their energies agreed within 0.13 meV per atom in nine of ten, but about one magnetic run in fifty ended in another state."}, "notes": ["The moments are spins alone, and a site's is that within a sphere whose radius is about 0.4 of its atom's shortest bond. That holds only a third to three quarters of a 4d or 5d ion's spin.", "The gap in r²SCAN+U may be too narrow, but a U on Mo or W can also open a gap in a crystal that is really a metal.", "A U can give moments to a compound with one d electron that really has none, as it does the metal SrVO₃, and VO₂, whose ions really pair."], "caution": "Some of these results are doubtful; see the notes after them.", "structure": {"cell": {"a": 7.719, "b": 10.992, "c": 7.814}, "sites": [["La", "4a", 0, 0, 0], ["La", "8g", 0.2332, 0.2674, 0.25], ["Mo", "4b", 0, 0.5, 0], ["O", "4c", 0, 0.133, 0.25], ["O", "4c", 0, 0.4411, 0.25], ["O", "4c", 0, 0.871, 0.25], ["O", "16h", 0.189, 0.3812, 0.527]], "relaxed_in": "r²SCAN+U (U = 2.7 eV on Mo)", "starting_structure": "a calculated one from the Alexandria database"}, "values": {"magnetic_order": "antiferromagnetic", "kind_of_order_is_decided_in_this_method": true, "net_moment_μB_per_formula_unit": 0.0, "site_moments_μB": {"Mo": [0.55, -0.55]}, "list_of_orders": [{"order": "the ground state's order (spins opposed in all of the Mo–Mo pairs at 3.91 Å and all at 6.72 Å)", "energy_meV_per_magnetic_atom": -1.6}, {"order": "spins opposed in all of the Mo–Mo pairs at 3.91 Å and half at 6.72 Å", "energy_meV_per_magnetic_atom": -1.3}, {"order": "spins opposed in all of the Mo–Mo pairs at 3.91 Å and none at 6.72 Å", "energy_meV_per_magnetic_atom": -1.0}, {"order": "spins opposed in half of the Mo–Mo pairs at 3.91 Å and none at 6.72 Å", "energy_meV_per_magnetic_atom": -0.7}, {"order": "parallel spins", "energy_meV_per_magnetic_atom": 0}]}, "ground_state": {"method": "r²SCAN+U", "program": "dft", "energy_above_hull_meV_per_atom": 19}, "notes_on_the_results": {"notes": ["By their coarse meshes of k-points, the list's energies can be several meV off.", "The crystal lies 19 meV per atom above another structure of this formula, one from the Materials Project in space group P2_12_12_1.", "Spins are opposed in all of the Mo–Mo pairs at 3.91 Å. The spins form alternating (011) layers, 3.2 Å apart. The pairs that O bridges at over 140° are Mo–O–Mo at 3.91 Å (143°), all opposed.", "This is the lowest state found from ten collinear starts. The list's distances and energies, per Mo, are from rougher runs with fewer k-points, on the structure relaxed from parallel spins. With the full k-points, and relaxed only where that promised a gain, this state lies 1.6 meV per Mo below parallel spins. Relaxing this order promised next to no gain, so its structure is the one to which the parallel start relaxed. The list leaves out further states, from −0.6 up.", "The electrons with a U may settle in several states, and this is the lowest that a search found in this cell. A run that starts from free atoms' orbitals, with high parallel spins, ends instead in another insulating state. Before DFT's relaxation, which may have begun from a structure that a learned potential had relaxed, that lies 8 meV per atom above the lowest state that a search of the orbitals finds."]}}